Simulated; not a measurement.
{"formula": "Mn3In2F8", "space_group": "C2/m", "property": "magnetic ground state among collinear orders", "method": {"name": "r²SCAN+U+rVV10 (U = 1.7 eV on Mn)", "program": "dft", "known_error": "On oxides and halides with a U in our tests, it told rightly whether a magnet has a net moment or is an antiferromagnet in 158 of 184, missed measured ordered moments by 0.3 μB on average, and gave an order to 10 of 11 that really have none. Its competing phases and elements may have used one too. Put on one zero, their energies agreed within 0.13 meV per atom in nine of ten, but about one magnetic run in fifty ended in another state."}, "notes": ["The moments are spins alone, and a site's is that within a sphere whose radius is about 0.4 of its atom's shortest bond.", "A label such as Mn1 counts that element's sites, in the structure's order.", "In our tests on five chlorides and bromides, the gap in r²SCAN with a U was up to 1.5 eV too narrow. We have tested no fluoride, whose gap may be several eV too narrow."], "caution": "Some of these results are doubtful; see the notes after them.", "values": {"magnetic_order": "antiferromagnetic", "kind_of_order_is_decided_in_this_method": false, "net_moment_μB_per_formula_unit": 0.0, "site_moments_μB": {"Mn1": [4.25, -4.25], "Mn2": [4.25, -4.25], "F1": [0.08, -0.08], "F3": [0.05, -0.05]}, "list_of_orders": [{"order": "the ground state's order (spins opposed in all of the Mn2–Mn2 pairs at 3.10 Å, none of the Mn1–Mn2 pairs at 3.22 Å, half at 6.77 Å and half of the Mn2–Mn2 pairs at 6.95 Å)", "energy_meV_per_magnetic_atom": -0.2}, {"order": "spins opposed in none of the Mn2–Mn2 pairs at 3.10 Å, none of the Mn1–Mn2 pairs at 3.22 Å, all at 6.77 Å and all of the Mn2–Mn2 pairs at 6.95 Å", "energy_meV_per_magnetic_atom": 0.0}, {"order": "parallel spins", "energy_meV_per_magnetic_atom": 0}]}, "structure": {"cell": {"a": 13.932, "b": 6.368, "c": 5.527, "beta": 108.97}, "sites": [["Mn", "2a", 0, 0, 0], ["Mn", "4h", 0, 0.2587, 0.5], ["In", "4i", 0.3064, 0, 0.8455], ["F", "4i", 0.0775, 0, 0.3972], ["F", "4i", 0.4095, 0, 0.5707], ["F", "8j", 0.0812, 0.2463, 0.8957]], "relaxed_in": "r²SCAN+U+rVV10 (U = 1.7 eV on Mn)", "starting_structure": "a calculated one from the Alexandria database"}, "ground_state": {"method": "r²SCAN+U+rVV10", "program": "dft", "energy_above_hull_meV_per_atom": 88}, "notes_on_the_results": {"notes": ["By their coarse meshes of k-points, the list's energies can be several meV off.", "The magnetic order is undecided, since the lowest states are too close to rank with confidence. One of them has a net moment of 15.0 μB per formula unit, and the values are for another. Spins are opposed in all of the Mn2–Mn2 pairs at 3.07 Å and in none of the Mn1–Mn2 pairs at 3.22 Å. The spins form (110) layers 1.5 to 2.8 Å apart, three up and three down.", "This is the lowest state found from 14 collinear starts. The list's distances and energies, per Mn, are from rougher runs with fewer k-points, on the structure relaxed from parallel spins. With the two compared states relaxed and with the full k-points, this state lies 0.5 meV per Mn below parallel spins. The gap depends on the order: in r²SCAN+U+rVV10 and on the same k-points, another state, with a net moment of 15.0 μB per formula unit, has a gap that is 0.15 eV narrower. In the rougher runs, an opposed order at +1.1 meV per Mn has a gap in r²SCAN+U+rVV10 that is 0.21 eV wider than parallel spins'. The list leaves out further states, from +1.1 up."]}}